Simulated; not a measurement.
{"series": "XPS shifts: oxygen vacancies in amorphous In–Zn oxide (In:Zn = 1:2)", "what_changes": "the site", "about": "These values are gathered from the members' own records, and the series may have further members that aren't given here. A pair of members is compared in the methods that have both. The methods disagree on it if two put it in opposite orders, each by more than any stated margin, and it's otherwise too close to tell if one is within that margin. Signs are counted likewise. A percentage is null where the mean size is within the margin. Agreement between methods doesn't show that they're right.", "quantities": [{"quantity": "the change from the perfect film in the mean initial-state shift of the O within 4 Å of the defect at charge 0, in eV", "methods_and_checks": ["Plane-wave PAW DFT in VASP 6.6.1, with the potentials In_d, Ga_d_GW, Zn, O and H, at 450 eV, in a periodic amorphous cell of about 72 metal atoms, made self-consistent at the one k-point (¼, ¼, ¼). Each run begins with a rough one in PBEsol, which in a charged cell gives a BRMIX warning, as it starts from neutral atoms. Every run is a single point at a structure that r²SCAN relaxed in our DFT code, in a cell that a learned potential had quenched. A defect's structure is a minimum from a search about one site. It needn't be the lowest there, nor its charge the stable one. The cell has one defect for about 100 O, and a uniform background cancels any charge. Its O are matched to the perfect film's by the least movement, which also names any vacant site, and a distance from the defect is from the nearest of that site and its H. r²SCAN and LAK are meta-GGAs, and HSE06 is a screened hybrid. A shift is a core electron's binding energy, as XPS sees it, less its element's mean in the perfect cell. An initial-state shift has no hole, and is that of the depth of r²SCAN's 1s level, for the metals too. A shift with the hole comes from the cost in total energy of taking an electron from one atom's O 1s, In 3d, Ga 2p or Zn 2p shell and out of the cell, while the valence electrons relax, without spin, and the atoms and the other core electrons are held. That cost less the 1s level's depth is set against its mean over eight O, or two atoms of that metal, drawn at random from the perfect cell, and the difference is added to the initial-state shift. A defect's cell is aligned with the perfect one on the levels of the half of the atoms that lie furthest from the defect. The atoms described are any hydroxyl's O, the nearest metal to any H on metal and, where electrons are trapped, the nearby metal or pair of metals whose spheres gain most s electrons in r²SCAN. Beside an H, those must also match the metals that hold the electrons in our DFT code. If that leaves no O or no metal, the most changed one is added, which is that within 4 Å whose 1s level the defect moves most, up or down. In, Ga and Zn count as bonded to O within 2.65, 2.35 and 2.5 Å, and to H within 2.45, 2.2 and 2.25, and H to O within 1.3. An initial-state shift can have the wrong sign beside a defect: in our first 450 or so defects, r²SCAN's hole added 0.4 to 1.0 eV at a hydroxyl, and took 0.3 to 1.0 eV from a metal with trapped electrons, 0.2 ± 0.1 from a hydride's metal and 0.1 ± 0.2 from an O beside a vacancy. Beside a charged defect that was alone, with no free carriers, the shifts would be roughly 0.2 eV higher for each positive charge and lower for each negative one, which can be 100% of them, and that isn't added. The few drawn atoms leave the zero of the shifts with a hole unsure by about 0.04 eV, or 8% of a shift of 0.5 eV. In five defects' cells, a cutoff of 600 eV or four k-points moved r²SCAN's shifts by at most 0.01 eV, or 2% of their mean size. Between gases, such shifts were within about 5% of those of PySCF with all electrons, though each metal had only two or three gases. No larger cell was tried, and no second code has repeated a film. Against hydroxyls' measured O 1s shifts in eight crystalline hydroxides and oxyhydroxides, r²SCAN's were 14% (0.16 eV) off on average, mostly too small, which passes our bar of 25%. LAK's and HSE06's were 12% off. In amorphous InGaZnO₄, ZnGa₂O₄ and ZnAl₂O₄, seven separations of O 1s from a metal's line, less the same in that metal's own oxide, were 92% (0.23 eV) off in r²SCAN, which misses that bar, though the sources themselves scatter by 0.1 to 0.3 eV. The shifts of metal–metal bonds in GaSe and InSe had the right sign and were 33% too small, but are too few for a test. No shift at a vacancy or a hydride was checked."], "members": [{"member": "cell 1, site 131", "note": "Its form is shallow in r²SCAN, and may ionise in a larger cell.", "r²SCAN": 0.01}, {"member": "cell 1, site 143", "note": "Its form is shallow in r²SCAN, and may ionise in a larger cell.", "r²SCAN": 0.16}, {"member": "cell 1, site 154", "note": "Its form is shallow in r²SCAN, and may ionise in a larger cell.", "r²SCAN": -0.01}, {"member": "cell 1, site 98", "note": "Its form leaves a lasting rearrangement of the film.", "r²SCAN": 0.07}, {"member": "cell 2, site 115", "note": "Its form relaxes to another structure in HSE06.", "r²SCAN": 0.07}, {"member": "cell 2, site 138", "note": "Its form leaves a lasting rearrangement of the film. Its form relaxes to another structure in HSE06.", "r²SCAN": 0.06}, {"member": "cell 2, site 94", "r²SCAN": 0.06}, {"member": "cell 2, site 96", "note": "Its form lies over another that a wider search found at its site.", "r²SCAN": -0.02}, {"member": "cell 3, site 136", "note": "Its form is shallow in r²SCAN, and may ionise in a larger cell.", "r²SCAN": 0.04}, {"member": "cell 3, site 138", "note": "Its form is shallow in r²SCAN, and may ionise in a larger cell.", "r²SCAN": 0.06}, {"member": "cell 3, site 80", "r²SCAN": 0.07}, {"member": "cell 3, site 97", "r²SCAN": 0.03}, {"member": "cell 4, site 102", "note": "Its form is shallow in r²SCAN, and may ionise in a larger cell.", "r²SCAN": -0.05}, {"member": "cell 4, site 141", "r²SCAN": -0.01}, {"member": "cell 4, site 146", "r²SCAN": 0.06}, {"member": "cell 4, site 88", "r²SCAN": 0.02}, {"member": "cell 5, site 111", "note": "Its form is shallow in r²SCAN, and may ionise in a larger cell. Its form leaves a lasting rearrangement of the film.", "r²SCAN": -0.08}, {"member": "cell 5, site 127", "r²SCAN": -0.05}, {"member": "cell 5, site 74", "note": "Its form is shallow in r²SCAN, and may ionise in a larger cell.", "r²SCAN": -0.03}, {"member": "cell 6, site 117", "note": "Its form leaves a lasting rearrangement of the film."}, {"member": "cell 6, site 130", "r²SCAN": -0.01}, {"member": "cell 6, site 135", "r²SCAN": 0.01}, {"member": "cell 6, site 146", "r²SCAN": 0.06}, {"member": "cell 7, site 103", "note": "Its form leaves a lasting rearrangement of the film.", "r²SCAN": -0.06}, {"member": "cell 7, site 108", "r²SCAN": 0.06}, {"member": "cell 7, site 140", "r²SCAN": 0.04}]}, {"quantity": "the change from the perfect film in the number of the cell's O with an initial-state shift of over +0.8 eV at charge 0", "methods_and_checks": ["Plane-wave PAW DFT in VASP 6.6.1, with the potentials In_d, Ga_d_GW, Zn, O and H, at 450 eV, in a periodic amorphous cell of about 72 metal atoms, made self-consistent at the one k-point (¼, ¼, ¼). Each run begins with a rough one in PBEsol, which in a charged cell gives a BRMIX warning, as it starts from neutral atoms. Every run is a single point at a structure that r²SCAN relaxed in our DFT code, in a cell that a learned potential had quenched. A defect's structure is a minimum from a search about one site. It needn't be the lowest there, nor its charge the stable one. The cell has one defect for about 100 O, and a uniform background cancels any charge. Its O are matched to the perfect film's by the least movement, which also names any vacant site, and a distance from the defect is from the nearest of that site and its H. r²SCAN and LAK are meta-GGAs, and HSE06 is a screened hybrid. A shift is a core electron's binding energy, as XPS sees it, less its element's mean in the perfect cell. An initial-state shift has no hole, and is that of the depth of r²SCAN's 1s level, for the metals too. A shift with the hole comes from the cost in total energy of taking an electron from one atom's O 1s, In 3d, Ga 2p or Zn 2p shell and out of the cell, while the valence electrons relax, without spin, and the atoms and the other core electrons are held. That cost less the 1s level's depth is set against its mean over eight O, or two atoms of that metal, drawn at random from the perfect cell, and the difference is added to the initial-state shift. A defect's cell is aligned with the perfect one on the levels of the half of the atoms that lie furthest from the defect. The atoms described are any hydroxyl's O, the nearest metal to any H on metal and, where electrons are trapped, the nearby metal or pair of metals whose spheres gain most s electrons in r²SCAN. Beside an H, those must also match the metals that hold the electrons in our DFT code. If that leaves no O or no metal, the most changed one is added, which is that within 4 Å whose 1s level the defect moves most, up or down. In, Ga and Zn count as bonded to O within 2.65, 2.35 and 2.5 Å, and to H within 2.45, 2.2 and 2.25, and H to O within 1.3. An initial-state shift can have the wrong sign beside a defect: in our first 450 or so defects, r²SCAN's hole added 0.4 to 1.0 eV at a hydroxyl, and took 0.3 to 1.0 eV from a metal with trapped electrons, 0.2 ± 0.1 from a hydride's metal and 0.1 ± 0.2 from an O beside a vacancy. Beside a charged defect that was alone, with no free carriers, the shifts would be roughly 0.2 eV higher for each positive charge and lower for each negative one, which can be 100% of them, and that isn't added. The few drawn atoms leave the zero of the shifts with a hole unsure by about 0.04 eV, or 8% of a shift of 0.5 eV. In five defects' cells, a cutoff of 600 eV or four k-points moved r²SCAN's shifts by at most 0.01 eV, or 2% of their mean size. Between gases, such shifts were within about 5% of those of PySCF with all electrons, though each metal had only two or three gases. No larger cell was tried, and no second code has repeated a film. Against hydroxyls' measured O 1s shifts in eight crystalline hydroxides and oxyhydroxides, r²SCAN's were 14% (0.16 eV) off on average, mostly too small, which passes our bar of 25%. LAK's and HSE06's were 12% off. In amorphous InGaZnO₄, ZnGa₂O₄ and ZnAl₂O₄, seven separations of O 1s from a metal's line, less the same in that metal's own oxide, were 92% (0.23 eV) off in r²SCAN, which misses that bar, though the sources themselves scatter by 0.1 to 0.3 eV. The shifts of metal–metal bonds in GaSe and InSe had the right sign and were 33% too small, but are too few for a test. No shift at a vacancy or a hydride was checked."], "members": [{"member": "cell 1, site 131", "note": "Its form is shallow in r²SCAN, and may ionise in a larger cell.", "r²SCAN": 0.0}, {"member": "cell 1, site 143", "note": "Its form is shallow in r²SCAN, and may ionise in a larger cell.", "r²SCAN": 0.0}, {"member": "cell 1, site 154", "note": "Its form is shallow in r²SCAN, and may ionise in a larger cell.", "r²SCAN": 0.0}, {"member": "cell 1, site 98", "note": "Its form leaves a lasting rearrangement of the film.", "r²SCAN": 0.0}, {"member": "cell 2, site 115", "note": "Its form relaxes to another structure in HSE06.", "r²SCAN": 1.0}, {"member": "cell 2, site 138", "note": "Its form leaves a lasting rearrangement of the film. Its form relaxes to another structure in HSE06.", "r²SCAN": 0.0}, {"member": "cell 2, site 94", "r²SCAN": 0.0}, {"member": "cell 2, site 96", "note": "Its form lies over another that a wider search found at its site.", "r²SCAN": 0.0}, {"member": "cell 3, site 136", "note": "Its form is shallow in r²SCAN, and may ionise in a larger cell.", "r²SCAN": 0.0}, {"member": "cell 3, site 138", "note": "Its form is shallow in r²SCAN, and may ionise in a larger cell.", "r²SCAN": 0.0}, {"member": "cell 3, site 80", "r²SCAN": 0.0}, {"member": "cell 3, site 97", "r²SCAN": 0.0}, {"member": "cell 4, site 102", "note": "Its form is shallow in r²SCAN, and may ionise in a larger cell.", "r²SCAN": 0.0}, {"member": "cell 4, site 141", "r²SCAN": 0.0}, {"member": "cell 4, site 146", "r²SCAN": 0.0}, {"member": "cell 4, site 88", "r²SCAN": 0.0}, {"member": "cell 5, site 111", "note": "Its form is shallow in r²SCAN, and may ionise in a larger cell. Its form leaves a lasting rearrangement of the film.", "r²SCAN": 0.0}, {"member": "cell 5, site 127", "r²SCAN": 1.0}, {"member": "cell 5, site 74", "note": "Its form is shallow in r²SCAN, and may ionise in a larger cell.", "r²SCAN": 0.0}, {"member": "cell 6, site 117", "note": "Its form leaves a lasting rearrangement of the film.", "r²SCAN": 0.0}, {"member": "cell 6, site 130", "r²SCAN": 0.0}, {"member": "cell 6, site 135", "r²SCAN": 0.0}, {"member": "cell 6, site 146", "r²SCAN": 0.0}, {"member": "cell 7, site 103", "note": "Its form leaves a lasting rearrangement of the film.", "r²SCAN": 0.0}, {"member": "cell 7, site 108", "r²SCAN": 0.0}, {"member": "cell 7, site 140", "r²SCAN": 0.0}]}, {"quantity": "the change from the perfect film in the mean initial-state shift of the O within 4 Å of the defect at charge +2, in eV", "methods_and_checks": ["Plane-wave PAW DFT in VASP 6.6.1, with the potentials In_d, Ga_d_GW, Zn, O and H, at 450 eV, in a periodic amorphous cell of about 72 metal atoms, made self-consistent at the one k-point (¼, ¼, ¼). Each run begins with a rough one in PBEsol, which in a charged cell gives a BRMIX warning, as it starts from neutral atoms. Every run is a single point at a structure that r²SCAN relaxed in our DFT code, in a cell that a learned potential had quenched. A defect's structure is a minimum from a search about one site. It needn't be the lowest there, nor its charge the stable one. The cell has one defect for about 100 O, and a uniform background cancels any charge. Its O are matched to the perfect film's by the least movement, which also names any vacant site, and a distance from the defect is from the nearest of that site and its H. r²SCAN and LAK are meta-GGAs, and HSE06 is a screened hybrid. A shift is a core electron's binding energy, as XPS sees it, less its element's mean in the perfect cell. An initial-state shift has no hole, and is that of the depth of r²SCAN's 1s level, for the metals too. A shift with the hole comes from the cost in total energy of taking an electron from one atom's O 1s, In 3d, Ga 2p or Zn 2p shell and out of the cell, while the valence electrons relax, without spin, and the atoms and the other core electrons are held. That cost less the 1s level's depth is set against its mean over eight O, or two atoms of that metal, drawn at random from the perfect cell, and the difference is added to the initial-state shift. A defect's cell is aligned with the perfect one on the levels of the half of the atoms that lie furthest from the defect. The atoms described are any hydroxyl's O, the nearest metal to any H on metal and, where electrons are trapped, the nearby metal or pair of metals whose spheres gain most s electrons in r²SCAN. Beside an H, those must also match the metals that hold the electrons in our DFT code. If that leaves no O or no metal, the most changed one is added, which is that within 4 Å whose 1s level the defect moves most, up or down. In, Ga and Zn count as bonded to O within 2.65, 2.35 and 2.5 Å, and to H within 2.45, 2.2 and 2.25, and H to O within 1.3. An initial-state shift can have the wrong sign beside a defect: in our first 450 or so defects, r²SCAN's hole added 0.4 to 1.0 eV at a hydroxyl, and took 0.3 to 1.0 eV from a metal with trapped electrons, 0.2 ± 0.1 from a hydride's metal and 0.1 ± 0.2 from an O beside a vacancy. Beside a charged defect that was alone, with no free carriers, the shifts would be roughly 0.2 eV higher for each positive charge and lower for each negative one, which can be 100% of them, and that isn't added. The few drawn atoms leave the zero of the shifts with a hole unsure by about 0.04 eV, or 8% of a shift of 0.5 eV. In five defects' cells, a cutoff of 600 eV or four k-points moved r²SCAN's shifts by at most 0.01 eV, or 2% of their mean size. Between gases, such shifts were within about 5% of those of PySCF with all electrons, though each metal had only two or three gases. No larger cell was tried, and no second code has repeated a film. Against hydroxyls' measured O 1s shifts in eight crystalline hydroxides and oxyhydroxides, r²SCAN's were 14% (0.16 eV) off on average, mostly too small, which passes our bar of 25%. LAK's and HSE06's were 12% off. In amorphous InGaZnO₄, ZnGa₂O₄ and ZnAl₂O₄, seven separations of O 1s from a metal's line, less the same in that metal's own oxide, were 92% (0.23 eV) off in r²SCAN, which misses that bar, though the sources themselves scatter by 0.1 to 0.3 eV. The shifts of metal–metal bonds in GaSe and InSe had the right sign and were 33% too small, but are too few for a test. No shift at a vacancy or a hydride was checked."], "members": [{"member": "cell 1, site 131"}, {"member": "cell 1, site 143", "note": "Its form leaves a lasting rearrangement of the film.", "r²SCAN": 0.41}, {"member": "cell 1, site 154"}, {"member": "cell 1, site 98", "note": "Its form leaves a lasting rearrangement of the film.", "r²SCAN": 0.17}, {"member": "cell 2, site 115", "r²SCAN": 0.23}, {"member": "cell 2, site 138", "r²SCAN": 0.14}, {"member": "cell 2, site 94", "note": "Its form leaves a lasting rearrangement of the film.", "r²SCAN": 0.12}, {"member": "cell 2, site 96", "note": "Its form relaxes to another structure in HSE06.", "r²SCAN": 0.03}, {"member": "cell 3, site 136", "r²SCAN": 0.1}, {"member": "cell 3, site 138", "r²SCAN": 0.15}, {"member": "cell 3, site 80", "r²SCAN": 0.05}, {"member": "cell 3, site 97", "note": "Its form leaves a lasting rearrangement of the film.", "r²SCAN": 0.12}, {"member": "cell 4, site 102", "note": "Its form leaves a lasting rearrangement of the film. Its form lies over another that a wider search found at its site.", "r²SCAN": -0.04}, {"member": "cell 4, site 102, from a later search", "r²SCAN": 0.09}, {"member": "cell 4, site 141", "note": "Its form leaves a lasting rearrangement of the film.", "r²SCAN": 0.33}, {"member": "cell 4, site 146", "r²SCAN": 0.12}, {"member": "cell 4, site 88", "note": "Its form lies over another that a wider search found at its site.", "r²SCAN": 0.16}, {"member": "cell 4, site 88, from a later search", "r²SCAN": 0.34}, {"member": "cell 5, site 111", "note": "Its form leaves a lasting rearrangement of the film."}, {"member": "cell 5, site 127", "note": "Its form leaves a lasting rearrangement of the film.", "r²SCAN": 0.14}, {"member": "cell 5, site 74", "note": "Its form leaves a lasting rearrangement of the film.", "r²SCAN": 0.04}, {"member": "cell 5, site 81", "note": "Its form leaves a lasting rearrangement of the film.", "r²SCAN": 0.28}, {"member": "cell 6, site 117", "note": "Its form leaves a lasting rearrangement of the film. Its form lies over another that a wider search found at its site.", "r²SCAN": 0.07}, {"r²SCAN": 0.28}, {"member": "cell 6, site 130", "r²SCAN": 0.09}, {"member": "cell 6, site 135", "note": "Its form lies over another that a wider search found at its site.", "r²SCAN": 0.38}, {"member": "cell 6, site 146", "note": "Its form lies over another that a wider search found at its site.", "r²SCAN": 0.15}, {"member": "cell 7, site 103"}, {"member": "cell 7, site 108", "r²SCAN": 0.2}, {"member": "cell 7, site 140", "note": "Its form leaves a lasting rearrangement of the film.", "r²SCAN": 0.16}, {"member": "cell 7, site 91", "note": "Its form leaves a lasting rearrangement of the film.", "r²SCAN": 0.33}]}, {"quantity": "the change from the perfect film in the number of the cell's O with an initial-state shift of over +0.8 eV at charge +2", "methods_and_checks": ["Plane-wave PAW DFT in VASP 6.6.1, with the potentials In_d, Ga_d_GW, Zn, O and H, at 450 eV, in a periodic amorphous cell of about 72 metal atoms, made self-consistent at the one k-point (¼, ¼, ¼). Each run begins with a rough one in PBEsol, which in a charged cell gives a BRMIX warning, as it starts from neutral atoms. Every run is a single point at a structure that r²SCAN relaxed in our DFT code, in a cell that a learned potential had quenched. A defect's structure is a minimum from a search about one site. It needn't be the lowest there, nor its charge the stable one. The cell has one defect for about 100 O, and a uniform background cancels any charge. Its O are matched to the perfect film's by the least movement, which also names any vacant site, and a distance from the defect is from the nearest of that site and its H. r²SCAN and LAK are meta-GGAs, and HSE06 is a screened hybrid. A shift is a core electron's binding energy, as XPS sees it, less its element's mean in the perfect cell. An initial-state shift has no hole, and is that of the depth of r²SCAN's 1s level, for the metals too. A shift with the hole comes from the cost in total energy of taking an electron from one atom's O 1s, In 3d, Ga 2p or Zn 2p shell and out of the cell, while the valence electrons relax, without spin, and the atoms and the other core electrons are held. That cost less the 1s level's depth is set against its mean over eight O, or two atoms of that metal, drawn at random from the perfect cell, and the difference is added to the initial-state shift. A defect's cell is aligned with the perfect one on the levels of the half of the atoms that lie furthest from the defect. The atoms described are any hydroxyl's O, the nearest metal to any H on metal and, where electrons are trapped, the nearby metal or pair of metals whose spheres gain most s electrons in r²SCAN. Beside an H, those must also match the metals that hold the electrons in our DFT code. If that leaves no O or no metal, the most changed one is added, which is that within 4 Å whose 1s level the defect moves most, up or down. In, Ga and Zn count as bonded to O within 2.65, 2.35 and 2.5 Å, and to H within 2.45, 2.2 and 2.25, and H to O within 1.3. An initial-state shift can have the wrong sign beside a defect: in our first 450 or so defects, r²SCAN's hole added 0.4 to 1.0 eV at a hydroxyl, and took 0.3 to 1.0 eV from a metal with trapped electrons, 0.2 ± 0.1 from a hydride's metal and 0.1 ± 0.2 from an O beside a vacancy. Beside a charged defect that was alone, with no free carriers, the shifts would be roughly 0.2 eV higher for each positive charge and lower for each negative one, which can be 100% of them, and that isn't added. The few drawn atoms leave the zero of the shifts with a hole unsure by about 0.04 eV, or 8% of a shift of 0.5 eV. In five defects' cells, a cutoff of 600 eV or four k-points moved r²SCAN's shifts by at most 0.01 eV, or 2% of their mean size. Between gases, such shifts were within about 5% of those of PySCF with all electrons, though each metal had only two or three gases. No larger cell was tried, and no second code has repeated a film. Against hydroxyls' measured O 1s shifts in eight crystalline hydroxides and oxyhydroxides, r²SCAN's were 14% (0.16 eV) off on average, mostly too small, which passes our bar of 25%. LAK's and HSE06's were 12% off. In amorphous InGaZnO₄, ZnGa₂O₄ and ZnAl₂O₄, seven separations of O 1s from a metal's line, less the same in that metal's own oxide, were 92% (0.23 eV) off in r²SCAN, which misses that bar, though the sources themselves scatter by 0.1 to 0.3 eV. The shifts of metal–metal bonds in GaSe and InSe had the right sign and were 33% too small, but are too few for a test. No shift at a vacancy or a hydride was checked."], "members": [{"member": "cell 1, site 131", "r²SCAN": 1.0}, {"member": "cell 1, site 143", "note": "Its form leaves a lasting rearrangement of the film.", "r²SCAN": 1.0}, {"member": "cell 1, site 154", "r²SCAN": 1.0}, {"member": "cell 1, site 98", "note": "Its form leaves a lasting rearrangement of the film.", "r²SCAN": 0.0}, {"member": "cell 2, site 115", "r²SCAN": 0.0}, {"member": "cell 2, site 138", "r²SCAN": 0.0}, {"member": "cell 2, site 94", "note": "Its form leaves a lasting rearrangement of the film.", "r²SCAN": 0.0}, {"member": "cell 2, site 96", "note": "Its form relaxes to another structure in HSE06.", "r²SCAN": 0.0}, {"member": "cell 3, site 136", "r²SCAN": 0.0}, {"member": "cell 3, site 138", "r²SCAN": 0.0}, {"member": "cell 3, site 80", "r²SCAN": 0.0}, {"member": "cell 3, site 97", "note": "Its form leaves a lasting rearrangement of the film.", "r²SCAN": 1.0}, {"member": "cell 4, site 102", "note": "Its form leaves a lasting rearrangement of the film. Its form lies over another that a wider search found at its site.", "r²SCAN": 0.0}, {"member": "cell 4, site 102, from a later search", "r²SCAN": 0.0}, {"member": "cell 4, site 141", "note": "Its form leaves a lasting rearrangement of the film.", "r²SCAN": 0.0}, {"member": "cell 4, site 146", "r²SCAN": 0.0}, {"member": "cell 4, site 88", "note": "Its form lies over another that a wider search found at its site.", "r²SCAN": 0.0}, {"member": "cell 4, site 88, from a later search", "r²SCAN": 0.0}, {"member": "cell 5, site 111", "note": "Its form leaves a lasting rearrangement of the film.", "r²SCAN": 0.0}, {"member": "cell 5, site 127", "note": "Its form leaves a lasting rearrangement of the film.", "r²SCAN": 1.0}, {"member": "cell 5, site 74", "note": "Its form leaves a lasting rearrangement of the film.", "r²SCAN": 1.0}, {"member": "cell 5, site 81", "note": "Its form leaves a lasting rearrangement of the film.", "r²SCAN": 0.0}, {"member": "cell 6, site 117", "note": "Its form leaves a lasting rearrangement of the film. Its form lies over another that a wider search found at its site.", "r²SCAN": 1.0}, {"r²SCAN": 0.0}, {"member": "cell 6, site 130", "r²SCAN": 0.0}, {"member": "cell 6, site 135", "note": "Its form lies over another that a wider search found at its site.", "r²SCAN": 0.0}, {"member": "cell 6, site 146", "note": "Its form lies over another that a wider search found at its site.", "r²SCAN": 0.0}, {"member": "cell 7, site 103", "r²SCAN": 0.0}, {"member": "cell 7, site 108", "r²SCAN": 1.0}, {"member": "cell 7, site 140", "note": "Its form leaves a lasting rearrangement of the film.", "r²SCAN": 1.0}, {"member": "cell 7, site 91", "note": "Its form leaves a lasting rearrangement of the film.", "r²SCAN": 2.0}]}, {"quantity": "the In 3d shift of a metal with a share of the trapped electrons at charge 0, with the hole, in eV", "methods_and_checks": ["Plane-wave PAW DFT in VASP 6.6.1, with the potentials In_d, Ga_d_GW, Zn, O and H, at 450 eV, in a periodic amorphous cell of about 72 metal atoms, made self-consistent at the one k-point (¼, ¼, ¼). Each run begins with a rough one in PBEsol, which in a charged cell gives a BRMIX warning, as it starts from neutral atoms. Every run is a single point at a structure that r²SCAN relaxed in our DFT code, in a cell that a learned potential had quenched. A defect's structure is a minimum from a search about one site. It needn't be the lowest there, nor its charge the stable one. The cell has one defect for about 100 O, and a uniform background cancels any charge. Its O are matched to the perfect film's by the least movement, which also names any vacant site, and a distance from the defect is from the nearest of that site and its H. r²SCAN and LAK are meta-GGAs, and HSE06 is a screened hybrid. A shift is a core electron's binding energy, as XPS sees it, less its element's mean in the perfect cell. An initial-state shift has no hole, and is that of the depth of r²SCAN's 1s level, for the metals too. A shift with the hole comes from the cost in total energy of taking an electron from one atom's O 1s, In 3d, Ga 2p or Zn 2p shell and out of the cell, while the valence electrons relax, without spin, and the atoms and the other core electrons are held. That cost less the 1s level's depth is set against its mean over eight O, or two atoms of that metal, drawn at random from the perfect cell, and the difference is added to the initial-state shift. A defect's cell is aligned with the perfect one on the levels of the half of the atoms that lie furthest from the defect. The atoms described are any hydroxyl's O, the nearest metal to any H on metal and, where electrons are trapped, the nearby metal or pair of metals whose spheres gain most s electrons in r²SCAN. Beside an H, those must also match the metals that hold the electrons in our DFT code. If that leaves no O or no metal, the most changed one is added, which is that within 4 Å whose 1s level the defect moves most, up or down. In, Ga and Zn count as bonded to O within 2.65, 2.35 and 2.5 Å, and to H within 2.45, 2.2 and 2.25, and H to O within 1.3. An initial-state shift can have the wrong sign beside a defect: in our first 450 or so defects, r²SCAN's hole added 0.4 to 1.0 eV at a hydroxyl, and took 0.3 to 1.0 eV from a metal with trapped electrons, 0.2 ± 0.1 from a hydride's metal and 0.1 ± 0.2 from an O beside a vacancy. Beside a charged defect that was alone, with no free carriers, the shifts would be roughly 0.2 eV higher for each positive charge and lower for each negative one, which can be 100% of them, and that isn't added. The few drawn atoms leave the zero of the shifts with a hole unsure by about 0.04 eV, or 8% of a shift of 0.5 eV. In five defects' cells, a cutoff of 600 eV or four k-points moved r²SCAN's shifts by at most 0.01 eV, or 2% of their mean size. Between gases, such shifts were within about 5% of those of PySCF with all electrons, though each metal had only two or three gases. No larger cell was tried, and no second code has repeated a film. Against hydroxyls' measured O 1s shifts in eight crystalline hydroxides and oxyhydroxides, r²SCAN's were 14% (0.16 eV) off on average, mostly too small, which passes our bar of 25%. LAK's and HSE06's were 12% off. In amorphous InGaZnO₄, ZnGa₂O₄ and ZnAl₂O₄, seven separations of O 1s from a metal's line, less the same in that metal's own oxide, were 92% (0.23 eV) off in r²SCAN, which misses that bar, though the sources themselves scatter by 0.1 to 0.3 eV. The shifts of metal–metal bonds in GaSe and InSe had the right sign and were 33% too small, but are too few for a test. No shift at a vacancy or a hydride was checked."], "members": [{"member": "cell 1, site 131, In 11 (5 O)", "note": "Its form is shallow in r²SCAN, and may ionise in a larger cell.", "r²SCAN": -0.64, "LAK": -0.65, "HSE06": -0.76}, {"member": "cell 1, site 143, In 5 (5 O)", "note": "Its form is shallow in r²SCAN, and may ionise in a larger cell.", "r²SCAN": -0.59, "LAK": -0.65, "HSE06": -0.77}, {"member": "cell 1, site 154, In 14 (4 O)", "note": "Its form is shallow in r²SCAN, and may ionise in a larger cell.", "r²SCAN": -0.57, "LAK": -0.6, "HSE06": -0.64}, {"member": "cell 1, site 154, In 4 (5 O)", "note": "Its form is shallow in r²SCAN, and may ionise in a larger cell.", "r²SCAN": -0.22, "LAK": -0.24, "HSE06": -0.27}, {"member": "cell 1, site 98, In 0 (3 O)", "note": "Its form leaves a lasting rearrangement of the film.", "r²SCAN": -0.14, "LAK": -0.15, "HSE06": -0.16}, {"member": "cell 1, site 98, In 9 (4 O)", "note": "Its form leaves a lasting rearrangement of the film.", "r²SCAN": 0.19, "LAK": 0.2, "HSE06": 0.18}, {"note": "Its form relaxes to another structure in HSE06.", "r²SCAN": -0.52, "LAK": -0.57, "HSE06": -0.58}, {"note": "Its form leaves a lasting rearrangement of the film. Its form relaxes to another structure in HSE06.", "r²SCAN": -0.29, "LAK": -0.27}, {"member": "cell 2, site 94, In 23 (3 O)", "r²SCAN": 0.26, "LAK": 0.25, "HSE06": 0.27}, {"member": "cell 2, site 96, In 18 (3 O)", "note": "Its form lies over another that a wider search found at its site.", "r²SCAN": 0.15, "LAK": 0.15, "HSE06": 0.13}, {"member": "cell 3, site 136, In 16 (5 O)", "note": "Its form is shallow in r²SCAN, and may ionise in a larger cell.", "r²SCAN": -0.07, "LAK": -0.08}, {"member": "cell 3, site 136, In 20 (4 O)", "note": "Its form is shallow in r²SCAN, and may ionise in a larger cell.", "r²SCAN": -0.29, "LAK": -0.34}, {"note": "Its form is shallow in r²SCAN, and may ionise in a larger cell."}, {"r²SCAN": 0.01, "LAK": 0.02, "HSE06": -0.02}, {"member": "cell 4, site 88, In 3 (3 O)", "r²SCAN": 0.05, "LAK": 0.04, "HSE06": 0.04}, {"member": "cell 5, site 74, In 5 (4 O)", "note": "Its form is shallow in r²SCAN, and may ionise in a larger cell.", "r²SCAN": -0.38, "LAK": -0.44, "HSE06": -0.46}, {"note": "Its form leaves a lasting rearrangement of the film.", "LAK": -0.31}, {"member": "cell 6, site 135, In 1 (4 O)", "r²SCAN": 0.09, "LAK": 0.08, "HSE06": 0.09}, {"r²SCAN": -0.25, "LAK": -0.27, "HSE06": -0.29}, {"note": "Its form leaves a lasting rearrangement of the film.", "r²SCAN": -0.41, "LAK": -0.47, "HSE06": -0.55}, {"r²SCAN": 0.08, "LAK": 0.04, "HSE06": 0.02}]}, {"quantity": "the In 3d shift of the most changed metal within 4 Å at charge +2, with the hole, in eV", "methods_and_checks": ["Plane-wave PAW DFT in VASP 6.6.1, with the potentials In_d, Ga_d_GW, Zn, O and H, at 450 eV, in a periodic amorphous cell of about 72 metal atoms, made self-consistent at the one k-point (¼, ¼, ¼). Each run begins with a rough one in PBEsol, which in a charged cell gives a BRMIX warning, as it starts from neutral atoms. Every run is a single point at a structure that r²SCAN relaxed in our DFT code, in a cell that a learned potential had quenched. A defect's structure is a minimum from a search about one site. It needn't be the lowest there, nor its charge the stable one. The cell has one defect for about 100 O, and a uniform background cancels any charge. Its O are matched to the perfect film's by the least movement, which also names any vacant site, and a distance from the defect is from the nearest of that site and its H. r²SCAN and LAK are meta-GGAs, and HSE06 is a screened hybrid. A shift is a core electron's binding energy, as XPS sees it, less its element's mean in the perfect cell. An initial-state shift has no hole, and is that of the depth of r²SCAN's 1s level, for the metals too. A shift with the hole comes from the cost in total energy of taking an electron from one atom's O 1s, In 3d, Ga 2p or Zn 2p shell and out of the cell, while the valence electrons relax, without spin, and the atoms and the other core electrons are held. That cost less the 1s level's depth is set against its mean over eight O, or two atoms of that metal, drawn at random from the perfect cell, and the difference is added to the initial-state shift. A defect's cell is aligned with the perfect one on the levels of the half of the atoms that lie furthest from the defect. The atoms described are any hydroxyl's O, the nearest metal to any H on metal and, where electrons are trapped, the nearby metal or pair of metals whose spheres gain most s electrons in r²SCAN. Beside an H, those must also match the metals that hold the electrons in our DFT code. If that leaves no O or no metal, the most changed one is added, which is that within 4 Å whose 1s level the defect moves most, up or down. In, Ga and Zn count as bonded to O within 2.65, 2.35 and 2.5 Å, and to H within 2.45, 2.2 and 2.25, and H to O within 1.3. An initial-state shift can have the wrong sign beside a defect: in our first 450 or so defects, r²SCAN's hole added 0.4 to 1.0 eV at a hydroxyl, and took 0.3 to 1.0 eV from a metal with trapped electrons, 0.2 ± 0.1 from a hydride's metal and 0.1 ± 0.2 from an O beside a vacancy. Beside a charged defect that was alone, with no free carriers, the shifts would be roughly 0.2 eV higher for each positive charge and lower for each negative one, which can be 100% of them, and that isn't added. The few drawn atoms leave the zero of the shifts with a hole unsure by about 0.04 eV, or 8% of a shift of 0.5 eV. In five defects' cells, a cutoff of 600 eV or four k-points moved r²SCAN's shifts by at most 0.01 eV, or 2% of their mean size. Between gases, such shifts were within about 5% of those of PySCF with all electrons, though each metal had only two or three gases. No larger cell was tried, and no second code has repeated a film. Against hydroxyls' measured O 1s shifts in eight crystalline hydroxides and oxyhydroxides, r²SCAN's were 14% (0.16 eV) off on average, mostly too small, which passes our bar of 25%. LAK's and HSE06's were 12% off. In amorphous InGaZnO₄, ZnGa₂O₄ and ZnAl₂O₄, seven separations of O 1s from a metal's line, less the same in that metal's own oxide, were 92% (0.23 eV) off in r²SCAN, which misses that bar, though the sources themselves scatter by 0.1 to 0.3 eV. The shifts of metal–metal bonds in GaSe and InSe had the right sign and were 33% too small, but are too few for a test. No shift at a vacancy or a hydride was checked."], "members": [{"member": "cell 1, site 131, In 8 (5 O)", "LAK": 0.24, "HSE06": 0.23}, {"member": "cell 1, site 154, In 8 (5 O)", "r²SCAN": 0.2, "LAK": 0.23, "HSE06": 0.23}, {"member": "cell 1, site 98, In 0 (4 O)", "note": "Its form leaves a lasting rearrangement of the film.", "r²SCAN": 0.52, "HSE06": 0.6}, {"member": "cell 2, site 96, In 18 (4 O)", "note": "Its form relaxes to another structure in HSE06.", "r²SCAN": 0.55, "LAK": 0.52, "HSE06": 0.61}, {"member": "cell 3, site 80, In 23 (5 O)", "r²SCAN": -0.06, "LAK": -0.07, "HSE06": -0.02}, {"member": "cell 3, site 97, In 17 (5 O)", "note": "Its form leaves a lasting rearrangement of the film.", "LAK": 0.37, "HSE06": 0.39}, {"note": "Its form lies over another that a wider search found at its site.", "r²SCAN": 0.13, "LAK": 0.14, "HSE06": 0.16}, {"member": "cell 7, site 140, In 6 (5 O)", "note": "Its form leaves a lasting rearrangement of the film.", "r²SCAN": 0.47, "LAK": 0.43, "HSE06": 0.5}]}, {"quantity": "the O 1s shift of the most changed O within 4 Å at charge 0, with the hole, in eV", "methods_and_checks": ["Plane-wave PAW DFT in VASP 6.6.1, with the potentials In_d, Ga_d_GW, Zn, O and H, at 450 eV, in a periodic amorphous cell of about 72 metal atoms, made self-consistent at the one k-point (¼, ¼, ¼). Each run begins with a rough one in PBEsol, which in a charged cell gives a BRMIX warning, as it starts from neutral atoms. Every run is a single point at a structure that r²SCAN relaxed in our DFT code, in a cell that a learned potential had quenched. A defect's structure is a minimum from a search about one site. It needn't be the lowest there, nor its charge the stable one. The cell has one defect for about 100 O, and a uniform background cancels any charge. Its O are matched to the perfect film's by the least movement, which also names any vacant site, and a distance from the defect is from the nearest of that site and its H. r²SCAN and LAK are meta-GGAs, and HSE06 is a screened hybrid. A shift is a core electron's binding energy, as XPS sees it, less its element's mean in the perfect cell. An initial-state shift has no hole, and is that of the depth of r²SCAN's 1s level, for the metals too. A shift with the hole comes from the cost in total energy of taking an electron from one atom's O 1s, In 3d, Ga 2p or Zn 2p shell and out of the cell, while the valence electrons relax, without spin, and the atoms and the other core electrons are held. That cost less the 1s level's depth is set against its mean over eight O, or two atoms of that metal, drawn at random from the perfect cell, and the difference is added to the initial-state shift. A defect's cell is aligned with the perfect one on the levels of the half of the atoms that lie furthest from the defect. The atoms described are any hydroxyl's O, the nearest metal to any H on metal and, where electrons are trapped, the nearby metal or pair of metals whose spheres gain most s electrons in r²SCAN. Beside an H, those must also match the metals that hold the electrons in our DFT code. If that leaves no O or no metal, the most changed one is added, which is that within 4 Å whose 1s level the defect moves most, up or down. In, Ga and Zn count as bonded to O within 2.65, 2.35 and 2.5 Å, and to H within 2.45, 2.2 and 2.25, and H to O within 1.3. An initial-state shift can have the wrong sign beside a defect: in our first 450 or so defects, r²SCAN's hole added 0.4 to 1.0 eV at a hydroxyl, and took 0.3 to 1.0 eV from a metal with trapped electrons, 0.2 ± 0.1 from a hydride's metal and 0.1 ± 0.2 from an O beside a vacancy. Beside a charged defect that was alone, with no free carriers, the shifts would be roughly 0.2 eV higher for each positive charge and lower for each negative one, which can be 100% of them, and that isn't added. The few drawn atoms leave the zero of the shifts with a hole unsure by about 0.04 eV, or 8% of a shift of 0.5 eV. In five defects' cells, a cutoff of 600 eV or four k-points moved r²SCAN's shifts by at most 0.01 eV, or 2% of their mean size. Between gases, such shifts were within about 5% of those of PySCF with all electrons, though each metal had only two or three gases. No larger cell was tried, and no second code has repeated a film. Against hydroxyls' measured O 1s shifts in eight crystalline hydroxides and oxyhydroxides, r²SCAN's were 14% (0.16 eV) off on average, mostly too small, which passes our bar of 25%. LAK's and HSE06's were 12% off. In amorphous InGaZnO₄, ZnGa₂O₄ and ZnAl₂O₄, seven separations of O 1s from a metal's line, less the same in that metal's own oxide, were 92% (0.23 eV) off in r²SCAN, which misses that bar, though the sources themselves scatter by 0.1 to 0.3 eV. The shifts of metal–metal bonds in GaSe and InSe had the right sign and were 33% too small, but are too few for a test. No shift at a vacancy or a hydride was checked."], "members": [{"note": "Its form is shallow in r²SCAN, and may ionise in a larger cell.", "r²SCAN": -0.18, "LAK": -0.2, "HSE06": -0.19}, {"note": "Its form is shallow in r²SCAN, and may ionise in a larger cell.", "r²SCAN": -0.17, "LAK": -0.22}, {"member": "cell 1, site 154, O 114 (InZn3)", "note": "Its form is shallow in r²SCAN, and may ionise in a larger cell.", "LAK": 0.06, "HSE06": 0.09}, {"member": "cell 1, site 98, O 90 (In2Zn2)", "note": "Its form leaves a lasting rearrangement of the film.", "r²SCAN": 0.15, "LAK": 0.09, "HSE06": 0.16}, {"note": "Its form relaxes to another structure in HSE06.", "LAK": -0.39, "HSE06": -0.41}, {"note": "Its form leaves a lasting rearrangement of the film. Its form relaxes to another structure in HSE06.", "r²SCAN": 0.61, "LAK": 0.6, "HSE06": 0.59}, {"member": "cell 2, site 94, O 98 (Zn3)", "LAK": -0.34, "HSE06": -0.42}, {"member": "cell 2, site 96, O 92 (InZn2)", "note": "Its form lies over another that a wider search found at its site.", "r²SCAN": -0.67, "LAK": -0.68, "HSE06": -0.74}, {"member": "cell 3, site 136, O 151 (InZn3)", "note": "Its form is shallow in r²SCAN, and may ionise in a larger cell.", "r²SCAN": 0.19, "LAK": 0.15, "HSE06": 0.14}, {"note": "Its form is shallow in r²SCAN, and may ionise in a larger cell.", "r²SCAN": -0.06, "LAK": -0.06, "HSE06": -0.07}, {"member": "cell 3, site 80, O 114 (Zn5)", "r²SCAN": -0.18, "HSE06": -0.23}, {"member": "cell 3, site 97, O 128 (Zn3)", "r²SCAN": -0.53, "HSE06": -0.59}, {"member": "cell 4, site 102, O 132 (In2Zn2)", "note": "Its form is shallow in r²SCAN, and may ionise in a larger cell.", "r²SCAN": 0.05, "LAK": 0.03, "HSE06": 0.01}, {"r²SCAN": -0.15, "LAK": -0.19, "HSE06": -0.18}, {"r²SCAN": 0.27, "LAK": 0.27, "HSE06": 0.29}, {"member": "cell 4, site 88, O 118 (InZn3)", "r²SCAN": -0.07}, {"member": "cell 5, site 111, O 112 (In2Zn2)", "note": "Its form is shallow in r²SCAN, and may ionise in a larger cell. Its form leaves a lasting rearrangement of the film.", "r²SCAN": -0.12, "LAK": -0.14, "HSE06": -0.13}, {"r²SCAN": 0.16, "LAK": 0.14, "HSE06": 0.14}, {"note": "Its form is shallow in r²SCAN, and may ionise in a larger cell.", "r²SCAN": -0.2, "LAK": -0.27, "HSE06": -0.28}, {"note": "Its form leaves a lasting rearrangement of the film.", "r²SCAN": 0.13, "LAK": 0.1}, {"LAK": -0.1}, {"member": "cell 6, site 135, O 131 (InZn3)", "r²SCAN": 0.14, "LAK": 0.15, "HSE06": 0.14}, {"r²SCAN": 0.42, "LAK": 0.41, "HSE06": 0.44}, {"note": "Its form leaves a lasting rearrangement of the film.", "r²SCAN": -0.39, "LAK": -0.42, "HSE06": -0.43}, {"r²SCAN": 0.05, "LAK": 0.04, "HSE06": 0.02}, {"member": "cell 7, site 140, O 112 (InZn2)", "r²SCAN": -0.02, "LAK": -0.02, "HSE06": -0.04}]}, {"quantity": "the O 1s shift of the most changed O within 4 Å at charge +2, with the hole, in eV", "methods_and_checks": ["Plane-wave PAW DFT in VASP 6.6.1, with the potentials In_d, Ga_d_GW, Zn, O and H, at 450 eV, in a periodic amorphous cell of about 72 metal atoms, made self-consistent at the one k-point (¼, ¼, ¼). Each run begins with a rough one in PBEsol, which in a charged cell gives a BRMIX warning, as it starts from neutral atoms. Every run is a single point at a structure that r²SCAN relaxed in our DFT code, in a cell that a learned potential had quenched. A defect's structure is a minimum from a search about one site. It needn't be the lowest there, nor its charge the stable one. The cell has one defect for about 100 O, and a uniform background cancels any charge. Its O are matched to the perfect film's by the least movement, which also names any vacant site, and a distance from the defect is from the nearest of that site and its H. r²SCAN and LAK are meta-GGAs, and HSE06 is a screened hybrid. A shift is a core electron's binding energy, as XPS sees it, less its element's mean in the perfect cell. An initial-state shift has no hole, and is that of the depth of r²SCAN's 1s level, for the metals too. A shift with the hole comes from the cost in total energy of taking an electron from one atom's O 1s, In 3d, Ga 2p or Zn 2p shell and out of the cell, while the valence electrons relax, without spin, and the atoms and the other core electrons are held. That cost less the 1s level's depth is set against its mean over eight O, or two atoms of that metal, drawn at random from the perfect cell, and the difference is added to the initial-state shift. A defect's cell is aligned with the perfect one on the levels of the half of the atoms that lie furthest from the defect. The atoms described are any hydroxyl's O, the nearest metal to any H on metal and, where electrons are trapped, the nearby metal or pair of metals whose spheres gain most s electrons in r²SCAN. Beside an H, those must also match the metals that hold the electrons in our DFT code. If that leaves no O or no metal, the most changed one is added, which is that within 4 Å whose 1s level the defect moves most, up or down. In, Ga and Zn count as bonded to O within 2.65, 2.35 and 2.5 Å, and to H within 2.45, 2.2 and 2.25, and H to O within 1.3. An initial-state shift can have the wrong sign beside a defect: in our first 450 or so defects, r²SCAN's hole added 0.4 to 1.0 eV at a hydroxyl, and took 0.3 to 1.0 eV from a metal with trapped electrons, 0.2 ± 0.1 from a hydride's metal and 0.1 ± 0.2 from an O beside a vacancy. Beside a charged defect that was alone, with no free carriers, the shifts would be roughly 0.2 eV higher for each positive charge and lower for each negative one, which can be 100% of them, and that isn't added. The few drawn atoms leave the zero of the shifts with a hole unsure by about 0.04 eV, or 8% of a shift of 0.5 eV. In five defects' cells, a cutoff of 600 eV or four k-points moved r²SCAN's shifts by at most 0.01 eV, or 2% of their mean size. Between gases, such shifts were within about 5% of those of PySCF with all electrons, though each metal had only two or three gases. No larger cell was tried, and no second code has repeated a film. Against hydroxyls' measured O 1s shifts in eight crystalline hydroxides and oxyhydroxides, r²SCAN's were 14% (0.16 eV) off on average, mostly too small, which passes our bar of 25%. LAK's and HSE06's were 12% off. In amorphous InGaZnO₄, ZnGa₂O₄ and ZnAl₂O₄, seven separations of O 1s from a metal's line, less the same in that metal's own oxide, were 92% (0.23 eV) off in r²SCAN, which misses that bar, though the sources themselves scatter by 0.1 to 0.3 eV. The shifts of metal–metal bonds in GaSe and InSe had the right sign and were 33% too small, but are too few for a test. No shift at a vacancy or a hydride was checked."], "members": [{"member": "cell 1, site 131, O 83 (InZn3)", "LAK": 0.56, "HSE06": 0.58}, {"member": "cell 1, site 143, O 144 (In3Zn)", "note": "Its form leaves a lasting rearrangement of the film.", "r²SCAN": 0.34, "HSE06": 0.39}, {"member": "cell 1, site 154, O 83 (InZn3)", "r²SCAN": 0.51, "LAK": 0.53, "HSE06": 0.55}, {"member": "cell 1, site 98, O 107 (In2Zn)", "note": "Its form leaves a lasting rearrangement of the film.", "r²SCAN": 0.43, "HSE06": 0.5}, {"r²SCAN": 0.27, "LAK": 0.28, "HSE06": 0.28}, {"r²SCAN": 0.52, "LAK": 0.52, "HSE06": 0.5}, {"member": "cell 2, site 94, O 86 (Zn4)", "note": "Its form leaves a lasting rearrangement of the film.", "r²SCAN": 0.12, "LAK": 0.1}, {"member": "cell 2, site 96, O 92 (In2Zn2)", "note": "Its form relaxes to another structure in HSE06.", "r²SCAN": 0.24, "LAK": 0.26, "HSE06": 0.26}, {"member": "cell 3, site 136, O 93 (In4)", "LAK": 0.27, "HSE06": 0.28}, {"r²SCAN": 0.23, "LAK": 0.25, "HSE06": 0.25}, {"member": "cell 3, site 80, O 95 (In2Zn2)", "r²SCAN": 0.63, "LAK": 0.66, "HSE06": 0.68}, {"member": "cell 3, site 97, O 126 (InZn3)", "note": "Its form leaves a lasting rearrangement of the film.", "r²SCAN": 0.56, "LAK": 0.61, "HSE06": 0.59}, {"member": "cell 4, site 102, O 106 (In2Zn2)", "note": "Its form leaves a lasting rearrangement of the film. Its form lies over another that a wider search found at its site.", "r²SCAN": -0.03, "LAK": -0.02, "HSE06": -0.04}, {"member": "cell 4, site 102, from a later search, O 129 (InZn3)", "r²SCAN": 0.61, "LAK": 0.62, "HSE06": 0.62}, {"note": "Its form leaves a lasting rearrangement of the film.", "r²SCAN": 0.41, "LAK": 0.43, "HSE06": 0.43}, {"r²SCAN": -0.28, "LAK": -0.27, "HSE06": -0.3}, {"member": "cell 4, site 88, O 122 (In2Zn2)", "note": "Its form lies over another that a wider search found at its site.", "LAK": 0.38, "HSE06": 0.41}, {"r²SCAN": 0.65, "LAK": 0.65, "HSE06": 0.68}, {"member": "cell 5, site 111, O 99 (InZn3)", "note": "Its form leaves a lasting rearrangement of the film.", "r²SCAN": 0.58, "LAK": 0.59, "HSE06": 0.63}, {"note": "Its form leaves a lasting rearrangement of the film.", "HSE06": 0.39}, {"member": "cell 5, site 74, O 75 (Zn4)", "note": "Its form leaves a lasting rearrangement of the film.", "r²SCAN": 1.01, "LAK": 1.0, "HSE06": 1.04}, {"member": "cell 5, site 81, O 149 (In2Zn2)", "note": "Its form leaves a lasting rearrangement of the film.", "r²SCAN": 0.31, "LAK": 0.31, "HSE06": 0.34}, {"note": "Its form leaves a lasting rearrangement of the film. Its form lies over another that a wider search found at its site.", "r²SCAN": -0.1, "LAK": -0.09}, {"r²SCAN": 0.0, "LAK": 0.04, "HSE06": 0.06}, {"r²SCAN": -0.88, "LAK": -0.89, "HSE06": -0.9}, {"member": "cell 6, site 135, O 89 (Zn4)", "note": "Its form lies over another that a wider search found at its site.", "r²SCAN": 0.5, "HSE06": 0.5}, {"note": "Its form lies over another that a wider search found at its site.", "r²SCAN": -0.06, "LAK": -0.06, "HSE06": -0.03}, {"r²SCAN": 0.57, "LAK": 0.56, "HSE06": 0.6}, {"member": "cell 7, site 140, O 73 (InZn3)", "note": "Its form leaves a lasting rearrangement of the film.", "r²SCAN": 0.15, "HSE06": 0.15}, {"note": "Its form leaves a lasting rearrangement of the film."}]}, {"quantity": "the Zn 2p shift of a metal with a share of the trapped electrons at charge 0, with the hole, in eV", "methods_and_checks": ["Plane-wave PAW DFT in VASP 6.6.1, with the potentials In_d, Ga_d_GW, Zn, O and H, at 450 eV, in a periodic amorphous cell of about 72 metal atoms, made self-consistent at the one k-point (¼, ¼, ¼). Each run begins with a rough one in PBEsol, which in a charged cell gives a BRMIX warning, as it starts from neutral atoms. Every run is a single point at a structure that r²SCAN relaxed in our DFT code, in a cell that a learned potential had quenched. A defect's structure is a minimum from a search about one site. It needn't be the lowest there, nor its charge the stable one. The cell has one defect for about 100 O, and a uniform background cancels any charge. Its O are matched to the perfect film's by the least movement, which also names any vacant site, and a distance from the defect is from the nearest of that site and its H. r²SCAN and LAK are meta-GGAs, and HSE06 is a screened hybrid. A shift is a core electron's binding energy, as XPS sees it, less its element's mean in the perfect cell. An initial-state shift has no hole, and is that of the depth of r²SCAN's 1s level, for the metals too. A shift with the hole comes from the cost in total energy of taking an electron from one atom's O 1s, In 3d, Ga 2p or Zn 2p shell and out of the cell, while the valence electrons relax, without spin, and the atoms and the other core electrons are held. That cost less the 1s level's depth is set against its mean over eight O, or two atoms of that metal, drawn at random from the perfect cell, and the difference is added to the initial-state shift. A defect's cell is aligned with the perfect one on the levels of the half of the atoms that lie furthest from the defect. The atoms described are any hydroxyl's O, the nearest metal to any H on metal and, where electrons are trapped, the nearby metal or pair of metals whose spheres gain most s electrons in r²SCAN. Beside an H, those must also match the metals that hold the electrons in our DFT code. If that leaves no O or no metal, the most changed one is added, which is that within 4 Å whose 1s level the defect moves most, up or down. In, Ga and Zn count as bonded to O within 2.65, 2.35 and 2.5 Å, and to H within 2.45, 2.2 and 2.25, and H to O within 1.3. An initial-state shift can have the wrong sign beside a defect: in our first 450 or so defects, r²SCAN's hole added 0.4 to 1.0 eV at a hydroxyl, and took 0.3 to 1.0 eV from a metal with trapped electrons, 0.2 ± 0.1 from a hydride's metal and 0.1 ± 0.2 from an O beside a vacancy. Beside a charged defect that was alone, with no free carriers, the shifts would be roughly 0.2 eV higher for each positive charge and lower for each negative one, which can be 100% of them, and that isn't added. The few drawn atoms leave the zero of the shifts with a hole unsure by about 0.04 eV, or 8% of a shift of 0.5 eV. In five defects' cells, a cutoff of 600 eV or four k-points moved r²SCAN's shifts by at most 0.01 eV, or 2% of their mean size. Between gases, such shifts were within about 5% of those of PySCF with all electrons, though each metal had only two or three gases. No larger cell was tried, and no second code has repeated a film. Against hydroxyls' measured O 1s shifts in eight crystalline hydroxides and oxyhydroxides, r²SCAN's were 14% (0.16 eV) off on average, mostly too small, which passes our bar of 25%. LAK's and HSE06's were 12% off. In amorphous InGaZnO₄, ZnGa₂O₄ and ZnAl₂O₄, seven separations of O 1s from a metal's line, less the same in that metal's own oxide, were 92% (0.23 eV) off in r²SCAN, which misses that bar, though the sources themselves scatter by 0.1 to 0.3 eV. The shifts of metal–metal bonds in GaSe and InSe had the right sign and were 33% too small, but are too few for a test. No shift at a vacancy or a hydride was checked."], "members": [{"member": "cell 1, site 143, Zn 29 (3 O)", "note": "Its form is shallow in r²SCAN, and may ionise in a larger cell.", "r²SCAN": -0.02, "LAK": -0.17, "HSE06": -0.17}, {"note": "Its form relaxes to another structure in HSE06.", "LAK": -0.19, "HSE06": -0.18}, {"note": "Its form is shallow in r²SCAN, and may ionise in a larger cell.", "r²SCAN": -0.17, "LAK": -0.28, "HSE06": -0.22}, {"member": "cell 3, site 80, Zn 32 (3 O)", "r²SCAN": 0.12, "LAK": 0.06, "HSE06": 0.09}, {"member": "cell 4, site 102, Zn 40 (2 O)", "note": "Its form is shallow in r²SCAN, and may ionise in a larger cell.", "r²SCAN": 0.13, "LAK": 0.08, "HSE06": 0.04}, {"member": "cell 4, site 102, Zn 53 (3 O)", "note": "Its form is shallow in r²SCAN, and may ionise in a larger cell.", "r²SCAN": -0.1, "LAK": -0.17, "HSE06": -0.18}, {"r²SCAN": 0.65, "LAK": 0.63, "HSE06": 0.62}, {"r²SCAN": 0.12, "LAK": 0.07, "HSE06": 0.09}, {"member": "cell 5, site 111, Zn 40 (2 O)", "note": "Its form is shallow in r²SCAN, and may ionise in a larger cell. Its form leaves a lasting rearrangement of the film.", "r²SCAN": 0.18, "LAK": 0.14, "HSE06": 0.06}, {"member": "cell 5, site 111, Zn 41 (3 O)", "note": "Its form is shallow in r²SCAN, and may ionise in a larger cell. Its form leaves a lasting rearrangement of the film.", "r²SCAN": -0.17, "LAK": -0.24, "HSE06": -0.27}, {"r²SCAN": -0.07, "LAK": -0.13, "HSE06": -0.13}, {"r²SCAN": -0.05, "LAK": -0.1, "HSE06": -0.12}, {"member": "cell 5, site 74, Zn 45 (3 O)", "note": "Its form is shallow in r²SCAN, and may ionise in a larger cell.", "LAK": -0.2}, {"r²SCAN": 0.13, "LAK": 0.06, "HSE06": 0.09}, {"HSE06": 0.31}, {"r²SCAN": 0.12, "LAK": 0.05, "HSE06": 0.09}, {"note": "Its form leaves a lasting rearrangement of the film.", "r²SCAN": -0.2, "LAK": -0.26, "HSE06": -0.28}, {"r²SCAN": 0.44, "LAK": 0.37, "HSE06": 0.46}, {"member": "cell 7, site 140, Zn 60 (3 O)", "r²SCAN": 0.13, "LAK": 0.07, "HSE06": 0.05}, {"member": "cell 7, site 140, Zn 66 (3 O)", "r²SCAN": 0.28, "LAK": 0.19}]}, {"quantity": "the Zn 2p shift of the most changed metal within 4 Å at charge +2, with the hole, in eV", "methods_and_checks": ["Plane-wave PAW DFT in VASP 6.6.1, with the potentials In_d, Ga_d_GW, Zn, O and H, at 450 eV, in a periodic amorphous cell of about 72 metal atoms, made self-consistent at the one k-point (¼, ¼, ¼). Each run begins with a rough one in PBEsol, which in a charged cell gives a BRMIX warning, as it starts from neutral atoms. Every run is a single point at a structure that r²SCAN relaxed in our DFT code, in a cell that a learned potential had quenched. A defect's structure is a minimum from a search about one site. It needn't be the lowest there, nor its charge the stable one. The cell has one defect for about 100 O, and a uniform background cancels any charge. Its O are matched to the perfect film's by the least movement, which also names any vacant site, and a distance from the defect is from the nearest of that site and its H. r²SCAN and LAK are meta-GGAs, and HSE06 is a screened hybrid. A shift is a core electron's binding energy, as XPS sees it, less its element's mean in the perfect cell. An initial-state shift has no hole, and is that of the depth of r²SCAN's 1s level, for the metals too. A shift with the hole comes from the cost in total energy of taking an electron from one atom's O 1s, In 3d, Ga 2p or Zn 2p shell and out of the cell, while the valence electrons relax, without spin, and the atoms and the other core electrons are held. That cost less the 1s level's depth is set against its mean over eight O, or two atoms of that metal, drawn at random from the perfect cell, and the difference is added to the initial-state shift. A defect's cell is aligned with the perfect one on the levels of the half of the atoms that lie furthest from the defect. The atoms described are any hydroxyl's O, the nearest metal to any H on metal and, where electrons are trapped, the nearby metal or pair of metals whose spheres gain most s electrons in r²SCAN. Beside an H, those must also match the metals that hold the electrons in our DFT code. If that leaves no O or no metal, the most changed one is added, which is that within 4 Å whose 1s level the defect moves most, up or down. In, Ga and Zn count as bonded to O within 2.65, 2.35 and 2.5 Å, and to H within 2.45, 2.2 and 2.25, and H to O within 1.3. An initial-state shift can have the wrong sign beside a defect: in our first 450 or so defects, r²SCAN's hole added 0.4 to 1.0 eV at a hydroxyl, and took 0.3 to 1.0 eV from a metal with trapped electrons, 0.2 ± 0.1 from a hydride's metal and 0.1 ± 0.2 from an O beside a vacancy. Beside a charged defect that was alone, with no free carriers, the shifts would be roughly 0.2 eV higher for each positive charge and lower for each negative one, which can be 100% of them, and that isn't added. The few drawn atoms leave the zero of the shifts with a hole unsure by about 0.04 eV, or 8% of a shift of 0.5 eV. In five defects' cells, a cutoff of 600 eV or four k-points moved r²SCAN's shifts by at most 0.01 eV, or 2% of their mean size. Between gases, such shifts were within about 5% of those of PySCF with all electrons, though each metal had only two or three gases. No larger cell was tried, and no second code has repeated a film. Against hydroxyls' measured O 1s shifts in eight crystalline hydroxides and oxyhydroxides, r²SCAN's were 14% (0.16 eV) off on average, mostly too small, which passes our bar of 25%. LAK's and HSE06's were 12% off. In amorphous InGaZnO₄, ZnGa₂O₄ and ZnAl₂O₄, seven separations of O 1s from a metal's line, less the same in that metal's own oxide, were 92% (0.23 eV) off in r²SCAN, which misses that bar, though the sources themselves scatter by 0.1 to 0.3 eV. The shifts of metal–metal bonds in GaSe and InSe had the right sign and were 33% too small, but are too few for a test. No shift at a vacancy or a hydride was checked."], "members": [{"member": "cell 1, site 143, Zn 29 (3 O)", "note": "Its form leaves a lasting rearrangement of the film.", "r²SCAN": 1.12, "LAK": 1.09, "HSE06": 1.16}, {"r²SCAN": 0.59, "HSE06": 0.6}, {"r²SCAN": 0.65, "LAK": 0.63, "HSE06": 0.68}, {"member": "cell 2, site 94, Zn 28 (3 O)", "note": "Its form leaves a lasting rearrangement of the film.", "r²SCAN": 0.74, "LAK": 0.73, "HSE06": 0.77}, {"member": "cell 3, site 136, Zn 36 (3 O)", "r²SCAN": 0.78, "LAK": 0.79, "HSE06": 0.85}, {"r²SCAN": 0.6, "LAK": 0.59, "HSE06": 0.66}, {"member": "cell 4, site 102, Zn 40 (4 O)", "note": "Its form leaves a lasting rearrangement of the film. Its form lies over another that a wider search found at its site.", "r²SCAN": -0.18, "LAK": -0.18, "HSE06": -0.2}, {"member": "cell 4, site 102, from a later search, Zn 40 (4 O)", "r²SCAN": 0.13, "LAK": 0.14, "HSE06": 0.12}, {"note": "Its form leaves a lasting rearrangement of the film.", "r²SCAN": 0.82, "LAK": 0.85, "HSE06": 0.88}, {"r²SCAN": 0.65, "LAK": 0.65, "HSE06": 0.72}, {"member": "cell 4, site 88, Zn 30 (3 O)", "note": "Its form lies over another that a wider search found at its site.", "r²SCAN": 1.03, "LAK": 1.07, "HSE06": 1.11}, {"member": "cell 4, site 88, from a later search, Zn 61 (4 O)", "r²SCAN": 0.09, "LAK": 0.08, "HSE06": 0.13}, {"member": "cell 5, site 111, Zn 50 (4 O)", "note": "Its form leaves a lasting rearrangement of the film.", "r²SCAN": 0.37, "LAK": 0.38}, {"note": "Its form leaves a lasting rearrangement of the film.", "r²SCAN": 0.86, "LAK": 0.87, "HSE06": 0.92}, {"member": "cell 5, site 74, Zn 31 (4 O)", "note": "Its form leaves a lasting rearrangement of the film.", "LAK": 0.38, "HSE06": 0.37}, {"member": "cell 5, site 81, Zn 65 (3 O)", "note": "Its form leaves a lasting rearrangement of the film.", "r²SCAN": 0.68, "LAK": 0.7, "HSE06": 0.71}, {"note": "Its form leaves a lasting rearrangement of the film. Its form lies over another that a wider search found at its site.", "r²SCAN": 0.8, "LAK": 0.82, "HSE06": 0.84}, {"r²SCAN": 0.86, "LAK": 0.86, "HSE06": 0.93}, {"r²SCAN": 1.27, "LAK": 1.26, "HSE06": 1.41}, {"member": "cell 6, site 135, Zn 52 (3 O)", "note": "Its form lies over another that a wider search found at its site.", "r²SCAN": 0.89, "LAK": 0.87, "HSE06": 0.97}, {"r²SCAN": 0.82, "LAK": 0.81, "HSE06": 0.9}, {"member": "cell 7, site 91, Zn 31 (3 O)", "note": "Its form leaves a lasting rearrangement of the film.", "r²SCAN": 0.92, "LAK": 0.95, "HSE06": 0.98}]}, {"quantity": "the Zn 2p shift of a metal that gains s electrons but holds little of the trapped ones at charge 0, with the hole, in eV", "methods_and_checks": ["Plane-wave PAW DFT in VASP 6.6.1, with the potentials In_d, Ga_d_GW, Zn, O and H, at 450 eV, in a periodic amorphous cell of about 72 metal atoms, made self-consistent at the one k-point (¼, ¼, ¼). Each run begins with a rough one in PBEsol, which in a charged cell gives a BRMIX warning, as it starts from neutral atoms. Every run is a single point at a structure that r²SCAN relaxed in our DFT code, in a cell that a learned potential had quenched. A defect's structure is a minimum from a search about one site. It needn't be the lowest there, nor its charge the stable one. The cell has one defect for about 100 O, and a uniform background cancels any charge. Its O are matched to the perfect film's by the least movement, which also names any vacant site, and a distance from the defect is from the nearest of that site and its H. r²SCAN and LAK are meta-GGAs, and HSE06 is a screened hybrid. A shift is a core electron's binding energy, as XPS sees it, less its element's mean in the perfect cell. An initial-state shift has no hole, and is that of the depth of r²SCAN's 1s level, for the metals too. A shift with the hole comes from the cost in total energy of taking an electron from one atom's O 1s, In 3d, Ga 2p or Zn 2p shell and out of the cell, while the valence electrons relax, without spin, and the atoms and the other core electrons are held. That cost less the 1s level's depth is set against its mean over eight O, or two atoms of that metal, drawn at random from the perfect cell, and the difference is added to the initial-state shift. A defect's cell is aligned with the perfect one on the levels of the half of the atoms that lie furthest from the defect. The atoms described are any hydroxyl's O, the nearest metal to any H on metal and, where electrons are trapped, the nearby metal or pair of metals whose spheres gain most s electrons in r²SCAN. Beside an H, those must also match the metals that hold the electrons in our DFT code. If that leaves no O or no metal, the most changed one is added, which is that within 4 Å whose 1s level the defect moves most, up or down. In, Ga and Zn count as bonded to O within 2.65, 2.35 and 2.5 Å, and to H within 2.45, 2.2 and 2.25, and H to O within 1.3. An initial-state shift can have the wrong sign beside a defect: in our first 450 or so defects, r²SCAN's hole added 0.4 to 1.0 eV at a hydroxyl, and took 0.3 to 1.0 eV from a metal with trapped electrons, 0.2 ± 0.1 from a hydride's metal and 0.1 ± 0.2 from an O beside a vacancy. Beside a charged defect that was alone, with no free carriers, the shifts would be roughly 0.2 eV higher for each positive charge and lower for each negative one, which can be 100% of them, and that isn't added. The few drawn atoms leave the zero of the shifts with a hole unsure by about 0.04 eV, or 8% of a shift of 0.5 eV. In five defects' cells, a cutoff of 600 eV or four k-points moved r²SCAN's shifts by at most 0.01 eV, or 2% of their mean size. Between gases, such shifts were within about 5% of those of PySCF with all electrons, though each metal had only two or three gases. No larger cell was tried, and no second code has repeated a film. Against hydroxyls' measured O 1s shifts in eight crystalline hydroxides and oxyhydroxides, r²SCAN's were 14% (0.16 eV) off on average, mostly too small, which passes our bar of 25%. LAK's and HSE06's were 12% off. In amorphous InGaZnO₄, ZnGa₂O₄ and ZnAl₂O₄, seven separations of O 1s from a metal's line, less the same in that metal's own oxide, were 92% (0.23 eV) off in r²SCAN, which misses that bar, though the sources themselves scatter by 0.1 to 0.3 eV. The shifts of metal–metal bonds in GaSe and InSe had the right sign and were 33% too small, but are too few for a test. No shift at a vacancy or a hydride was checked."], "members": [{"member": "cell 2, site 94, Zn 26 (3 O)", "r²SCAN": 0.23, "LAK": 0.18, "HSE06": 0.25}, {"member": "cell 3, site 97, Zn 28 (4 O)", "r²SCAN": 0.07, "LAK": 0.03, "HSE06": 0.08}, {"note": "Its form leaves a lasting rearrangement of the film.", "r²SCAN": 0.19, "LAK": 0.13, "HSE06": 0.19}], "agreement": {"margin": 0.05, "all methods": {"on_each_member's_sign": {"agree": 2, "disagree": 0, "too_close_to_tell": 1}, "on_each_pair's_order": {"agree": 2, "disagree": 0, "too_close_to_tell": 1}}, "LAK against r²SCAN": {"on_each_member's_sign": {"agree": 2, "disagree": 0, "too_close_to_tell": 1}, "on_each_pair's_order": {"agree": 2, "disagree": 0, "too_close_to_tell": 1}, "mean_difference": -0.05, "mean_absolute_difference_as_percent_of_the_mean_size": 30.6, "mean_absolute_difference_in_changes_between_members_as_percent_of_their_mean_size": 12.5}, "HSE06 against r²SCAN": {"on_each_member's_sign": {"agree": 3, "disagree": 0}, "on_each_pair's_order": {"agree": 2, "disagree": 0, "too_close_to_tell": 1}, "mean_difference": 0.01, "mean_absolute_difference_as_percent_of_the_mean_size": 6.1, "mean_absolute_difference_in_changes_between_members_as_percent_of_their_mean_size": 12.5}}}]}